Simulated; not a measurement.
{"material": "amorphous HfMgO₃ on 4H-SiC", "family": "amorphous insulators on GaN and silicon carbide", "design": {"channel": "4H-SiC", "host": "Hf", "guest": "Mg", "share": 0.5, "nitrogen": 0}, "what": "one periodic stack of amorphous HfMgO₃ and 4H-SiC(0001), with two interfaces", "formula": "Hf21Mg21C120H24O75Si120", "method": "Quenched from the melt with the learned potential PET-MAD, and partly relaxed in r²SCAN with the channel's inner planes held. The barriers use this stack's line-up, HSE06 edges for the channel, and dielectric-dependent PBE0 edges for the vibrating glass. The channel is two mirrored halves, whose backs are capped with hydrogen and face each other across a gap.", "check_against_measurements": {"summary": "Barriers for holes were compared with 18 photoemission values from three groups, mostly of simple oxides on GaN. A change of insulator within one group's values was 0.63 eV off, against 1.03 eV for predicting no change, but among the metal oxides alone it was hardly better than predicting no change. Barriers for electrons failed the same check (1.6 eV off, no better than no change), and oxynitrides, the interface's own dipole and the other properties are unchecked.", "properties": {"barrier for holes": {"bar": "missed, with an error in a change of 0.63 eV, where 0.5 was allowed and predicting no change gives 1.03", "least_change_taken_as_resolved": "0.65 eV"}}, "failed": {"barrier for electrons": "an error in a change of 1.63 eV, against a bar of 0.50 and 1.60 for predicting no change"}}, "known_limit": "Against 12 measured cases on GaN and SiC, ten of this method's conduction edges were within about 0.8 eV, as often high as low. MgO's was about 3 eV too low, and that of an oxide of Al and Ti 1.5 eV too high. So a change in the barrier for electrons between insulators was no better than predicting none.", "caveats": ["By our own rule, a cell is partly crystallised if its cations' strongest Bragg peak is over half a perfect crystal's. Glassy ones have 0.15 to 0.4 of it, and some lie between.", "The hybrid's gaps of these glasses can miss those of real films by about 2 eV either way. Silica's is 9.9 eV against a measured 8.9 (Afanas'ev and Stesmans, 2000), and MgO's barriers on GaN are 2.3 eV for holes and 0.1 for electrons, against a measured 1.2 and 2.8 (Supardan and colleagues, 2019)."], "against_photoemission": "This very pair wasn't compared. In the check's Al₂Hf₂O₇ on 4H-SiC, the insulator's conduction edge over the channel's valence edge is 0.24 eV below one group's measured value, and the barrier for holes is 1.01 eV above one group's measured value. In the check's HfO₂ on 4H-SiC, the insulator's conduction edge over the channel's valence edge is 0.23 eV above one group's measured value, and the barrier for holes is 0.57 eV above one group's measured value. This design may miss by another amount.", "quench_ps": 13.8, "partly_crystallised": false, "strongest_bragg_peak_of_the_cations": 0.273, "barriers_ev": {"electrons": -0.031, "holes": 3.06}, "r2scan_gap_at_one_k_point_ev": 2.341, "largest_force_left_ev_angstrom": 0.052, "structure_from_learned_potential": {"lattice_angstrom": [[9.228, 5.328, 0.0], [-9.228, 5.328, 0.0], [0.0, 0.0, 43.623]], "sites_fractional": [["Si", 0.0028, 0.4968, 0.6305], ["Si", 0.1718, 0.8318, 0.6289], ["Si", 0.0063, 0.0004, 0.6291], ["Si", 0.1717, 0.3331, 0.6287], ["Si", 0.3339, 0.6652, 0.6284], ["Si", 0.3385, 0.1637, 0.629], ["Si", 0.5055, 0.4974, 0.6283], ["Si", 0.6688, 0.8303, 0.6285], ["Si", 0.505, 0.9992, 0.6293], ["Si", 0.6712, 0.3323, 0.6284], ["Si", 0.8397, 0.669, 0.6288], ["Si", 0.8381, 0.1629, 0.6291], ["C", 0.167, 0.6642, 0.6144], ["C", 0.3373, 0.9974, 0.6142], ["C", 0.1714, 0.1656, 0.6143], ["C", 0.3381, 0.4996, 0.6143], ["C", 0.5026, 0.8322, 0.6142], ["C", 0.5034, 0.3307, 0.6141], ["C", 0.6713, 0.6656, 0.6139], ["C", 0.8376, 0.9974, 0.6147], ["C", 0.672, 0.1653, 0.6145], ["C", 0.8377, 0.5007, 0.6148], ["C", 0.0058, 0.8343, 0.6146], ["C", 0.0025, 0.331, 0.6146], ["Si", 0.1663, 0.6661, 0.5709], ["Si", 0.3339, 0.9993, 0.5708], ["Si", 0.1673, 0.1664, 0.5709], ["Si", 0.3341, 0.4999, 0.5708], ["Si", 0.5003, 0.8332, 0.5708], ["Si", 0.5003, 0.3328, 0.5707], ["Si", 0.6673, 0.6664, 0.5706], ["Si", 0.8342, 0.9998, 0.5708], ["Si", 0.6676, 0.1664, 0.5709], ["Si", 0.8342, 0.5003, 0.5711], ["Si", 0.001, 0.8336, 0.5708], ["Si", 0.0, 0.333, 0.571], ["C", 0.1667, 0.5, 0.5562], ["C", 0.3333, 0.8333, 0.5562], ["C", 0.1667, 1.0, 0.5562], ["C", 0.3333, 0.3333, 0.5562], ["C", 0.5, 0.6667, 0.5562], ["C", 0.5, 0.1667, 0.5562], ["C", 0.6667, 0.5, 0.5562], ["C", 0.8333, 0.8333, 0.5562], ["C", 0.6667, 1.0, 0.5562], ["C", 0.8333, 0.3333, 0.5562], ["C", 0.0, 0.6667, 0.5562], ["C", 0.0, 0.1667, 0.5562], ["Si", 0.1667, 0.5, 0.5128], ["Si", 0.3333, 0.8333, 0.5128], ["Si", 0.1667, 1.0, 0.5128], ["Si", 0.3333, 0.3333, 0.5128], ["Si", 0.5, 0.6667, 0.5128], ["Si", 0.5, 0.1667, 0.5128], ["Si", 0.6667, 0.5, 0.5128], ["Si", 0.8333, 0.8333, 0.5128], ["Si", 0.6667, 1.0, 0.5128], ["Si", 0.8333, 0.3333, 0.5128], ["Si", 0.0, 0.6667, 0.5128], ["Si", 0.0, 0.1667, 0.5128], ["C", 0.1667, 0.6667, 0.4983], ["C", 0.3333, 0.0, 0.4983], ["C", 0.1667, 0.1667, 0.4983], ["C", 0.3333, 0.5, 0.4983], ["C", 0.5, 0.8333, 0.4983], ["C", 0.5, 0.3333, 0.4983], ["C", 0.6667, 0.6667, 0.4983], ["C", 0.8333, 0.0, 0.4983], ["C", 0.6667, 0.1667, 0.4983], ["C", 0.8333, 0.5, 0.4983], ["C", 0.0, 0.8333, 0.4983], ["C", 0.0, 0.3333, 0.4983], ["Si", 0.1667, 0.6667, 0.455], ["Si", 0.3333, 0.0, 0.455], ["Si", 0.1667, 0.1667, 0.455], ["Si", 0.3333, 0.5, 0.455], ["Si", 0.5, 0.8333, 0.455], ["Si", 0.5, 0.3333, 0.455], ["Si", 0.6667, 0.6667, 0.455], ["Si", 0.8333, 0.0, 0.455], ["Si", 0.6667, 0.1667, 0.455], ["Si", 0.8333, 0.5, 0.455], ["Si", 0.0, 0.8333, 0.455], ["Si", 0.0, 0.3333, 0.455], ["C", 1.0, 0.5, 0.4407], ["C", 0.1667, 0.8333, 0.4407], ["C", 0.0, 0.0, 0.4407], ["C", 0.1667, 0.3333, 0.4407], ["C", 0.3333, 0.6667, 0.4407], ["C", 0.3333, 0.1667, 0.4407], ["C", 0.5, 0.5, 0.4407], ["C", 0.6667, 0.8333, 0.4407], ["C", 0.5, 1.0, 0.4407], ["C", 0.6667, 0.3333, 0.4407], ["C", 0.8333, 0.6667, 0.4407], ["C", 0.8333, 0.1667, 0.4407], ["Si", 1.0, 0.5, 0.3973], ["Si", 0.1667, 0.8333, 0.3973], ["Si", 0.0, 0.0, 0.3973], ["Si", 0.1667, 0.3333, 0.3973], ["Si", 0.3333, 0.6667, 0.3973], ["Si", 0.3333, 0.1667, 0.3973], ["Si", 0.5, 0.5, 0.3973], ["Si", 0.6667, 0.8333, 0.3973], ["Si", 0.5, 1.0, 0.3973], ["Si", 0.6667, 0.3333, 0.3973], ["Si", 0.8333, 0.6667, 0.3973], ["Si", 0.8333, 0.1667, 0.3973], ["C", 0.1667, 0.6667, 0.3829], ["C", 0.3333, 0.0, 0.3829], ["C", 0.1667, 0.1667, 0.3829], ["C", 0.3333, 0.5, 0.3829], ["C", 0.5, 0.8333, 0.3829], ["C", 0.5, 0.3333, 0.3829], ["C", 0.6667, 0.6667, 0.3829], ["C", 0.8333, 0.0, 0.3829], ["C", 0.6667, 0.1667, 0.3829], ["C", 0.8333, 0.5, 0.3829], ["C", 0.0, 0.8333, 0.3829], ["C", 0.0, 0.3333, 0.3829], ["H", 0.1667, 0.6667, 0.3583], ["H", 0.3333, 0.0, 0.3583], ["H", 0.1667, 0.1667, 0.3583], ["H", 0.3333, 0.5, 0.3583], ["H", 0.5, 0.8333, 0.3583], ["H", 0.5, 0.3333, 0.3583], ["H", 0.6667, 0.6667, 0.3583], ["H", 0.8333, 0.0, 0.3583], ["H", 0.6667, 0.1667, 0.3583], ["H", 0.8333, 0.5, 0.3583], ["H", 0.0, 0.8333, 0.3583], ["H", 0.0, 0.3333, 0.3583], ["Si", 0.9942, 0.5035, 0.0005], ["Si", 0.1647, 0.8369, 0.9989], ["Si", 0.9958, 0.0015, 0.0016], ["Si", 0.1648, 0.335, 0.0003], ["Si", 0.3285, 0.6693, 0.0002], ["Si", 0.3288, 0.1679, 0.0007], ["Si", 0.4963, 0.5033, 1.0], ["Si", 0.663, 0.8367, 0.9983], ["Si", 0.4978, 0.0052, 0.0001], ["Si", 0.6619, 0.3372, 0.9983], ["Si", 0.8274, 0.6692, 0.9994], ["Si", 0.8319, 0.1733, 0.9989], ["C", 0.1631, 0.6689, 0.0143], ["C", 0.331, 0.003, 0.0145], ["C", 0.1637, 0.1686, 0.0148], ["C", 0.3303, 0.5026, 0.0141], ["C", 0.4969, 0.8362, 0.0134], ["C", 0.4964, 0.3356, 0.0138], ["C", 0.6626, 0.6702, 0.0141], ["C", 0.8289, 0.0036, 0.0137], ["C", 0.6651, 0.1721, 0.0136], ["C", 0.8269, 0.502, 0.014], ["C", 0.996, 0.8339, 0.014], ["C", 0.9991, 0.3371, 0.014], ["Si", 0.1662, 0.6672, 0.0576], ["Si", 0.3329, 0.0004, 0.0577], ["Si", 0.1663, 0.167, 0.058], ["Si", 0.3328, 0.5005, 0.0577], ["Si", 0.4997, 0.8338, 0.0573], ["Si", 0.4999, 0.3337, 0.0575], ["Si", 0.6661, 0.6675, 0.0574], ["Si", 0.8321, 0.0004, 0.0573], ["Si", 0.6666, 0.168, 0.0573], ["Si", 0.8318, 0.5001, 0.0575], ["Si", 0.9991, 0.8328, 0.0575], ["Si", 1.0, 0.3339, 0.0575], ["C", 0.1667, 0.5, 0.072], ["C", 0.3333, 0.8333, 0.072], ["C", 0.1667, 1.0, 0.072], ["C", 0.3333, 0.3333, 0.072], ["C", 0.5, 0.6667, 0.072], ["C", 0.5, 0.1667, 0.072], ["C", 0.6667, 0.5, 0.072], ["C", 0.8333, 0.8333, 0.072], ["C", 0.6667, 1.0, 0.072], ["C", 0.8333, 0.3333, 0.072], ["C", 0.0, 0.6667, 0.072], ["C", 0.0, 0.1667, 0.072], ["Si", 0.1667, 0.5, 0.1154], ["Si", 0.3333, 0.8333, 0.1154], ["Si", 0.1667, 1.0, 0.1154], ["Si", 0.3333, 0.3333, 0.1154], ["Si", 0.5, 0.6667, 0.1154], ["Si", 0.5, 0.1667, 0.1154], ["Si", 0.6667, 0.5, 0.1154], ["Si", 0.8333, 0.8333, 0.1154], ["Si", 0.6667, 1.0, 0.1154], ["Si", 0.8333, 0.3333, 0.1154], ["Si", 0.0, 0.6667, 0.1154], ["Si", 0.0, 0.1667, 0.1154], ["C", 0.1667, 0.6667, 0.1299], ["C", 0.3333, 0.0, 0.1299], ["C", 0.1667, 0.1667, 0.1299], ["C", 0.3333, 0.5, 0.1299], ["C", 0.5, 0.8333, 0.1299], ["C", 0.5, 0.3333, 0.1299], ["C", 0.6667, 0.6667, 0.1299], ["C", 0.8333, 0.0, 0.1299], ["C", 0.6667, 0.1667, 0.1299], ["C", 0.8333, 0.5, 0.1299], ["C", 0.0, 0.8333, 0.1299], ["C", 0.0, 0.3333, 0.1299], ["Si", 0.1667, 0.6667, 0.1732], ["Si", 0.3333, 0.0, 0.1732], ["Si", 0.1667, 0.1667, 0.1732], ["Si", 0.3333, 0.5, 0.1732], ["Si", 0.5, 0.8333, 0.1732], ["Si", 0.5, 0.3333, 0.1732], ["Si", 0.6667, 0.6667, 0.1732], ["Si", 0.8333, 0.0, 0.1732], ["Si", 0.6667, 0.1667, 0.1732], ["Si", 0.8333, 0.5, 0.1732], ["Si", 0.0, 0.8333, 0.1732], ["Si", 0.0, 0.3333, 0.1732], ["C", 1.0, 0.5, 0.1875], ["C", 0.1667, 0.8333, 0.1875], ["C", 0.0, 0.0, 0.1875], ["C", 0.1667, 0.3333, 0.1875], ["C", 0.3333, 0.6667, 0.1875], ["C", 0.3333, 0.1667, 0.1875], ["C", 0.5, 0.5, 0.1875], ["C", 0.6667, 0.8333, 0.1875], ["C", 0.5, 1.0, 0.1875], ["C", 0.6667, 0.3333, 0.1875], ["C", 0.8333, 0.6667, 0.1875], ["C", 0.8333, 0.1667, 0.1875], ["Si", 1.0, 0.5, 0.2309], ["Si", 0.1667, 0.8333, 0.2309], ["Si", 0.0, 0.0, 0.2309], ["Si", 0.1667, 0.3333, 0.2309], ["Si", 0.3333, 0.6667, 0.2309], ["Si", 0.3333, 0.1667, 0.2309], ["Si", 0.5, 0.5, 0.2309], ["Si", 0.6667, 0.8333, 0.2309], ["Si", 0.5, 1.0, 0.2309], ["Si", 0.6667, 0.3333, 0.2309], ["Si", 0.8333, 0.6667, 0.2309], ["Si", 0.8333, 0.1667, 0.2309], ["C", 0.1667, 0.6667, 0.2453], ["C", 0.3333, 0.0, 0.2453], ["C", 0.1667, 0.1667, 0.2453], ["C", 0.3333, 0.5, 0.2453], ["C", 0.5, 0.8333, 0.2453], ["C", 0.5, 0.3333, 0.2453], ["C", 0.6667, 0.6667, 0.2453], ["C", 0.8333, 0.0, 0.2453], ["C", 0.6667, 0.1667, 0.2453], ["C", 0.8333, 0.5, 0.2453], ["C", 0.0, 0.8333, 0.2453], ["C", 0.0, 0.3333, 0.2453], ["H", 0.1667, 0.6667, 0.2699], ["H", 0.3333, 0.0, 0.2699], ["H", 0.1667, 0.1667, 0.2699], ["H", 0.3333, 0.5, 0.2699], ["H", 0.5, 0.8333, 0.2699], ["H", 0.5, 0.3333, 0.2699], ["H", 0.6667, 0.6667, 0.2699], ["H", 0.8333, 0.0, 0.2699], ["H", 0.6667, 0.1667, 0.2699], ["H", 0.8333, 0.5, 0.2699], ["H", 0.0, 0.8333, 0.2699], ["H", 0.0, 0.3333, 0.2699], ["Mg", 0.3284, 0.956, 0.7538], ["O", 0.5116, 0.0122, 0.6668], ["O", 0.4386, 0.6034, 0.7248], ["Hf", 0.6396, 0.3315, 0.8705], ["O", 0.2059, 0.3177, 0.9032], ["Mg", 0.4291, 0.0418, 0.817], ["O", 0.3701, 0.3143, 0.7322], ["O", 0.6572, 0.2006, 0.9054], ["Hf", 0.459, 0.136, 0.9306], ["O", 0.1734, 0.2032, 0.845], ["O", 0.4365, 0.4806, 0.8438], ["O", 0.481, 0.5501, 0.9058], ["Hf", 0.8766, 0.3426, 0.9289], ["O", 0.8119, 0.4799, 0.9034], ["Hf", 0.8641, 0.4205, 0.8159], ["O", 0.9807, 0.5063, 0.9633], ["Hf", 0.3462, 0.2958, 0.8134], ["O", 0.2766, 0.1084, 0.9047], ["Mg", 0.3598, 0.3181, 0.8795], ["O", 0.6679, 0.9475, 0.7298], ["Mg", 0.0041, 0.1575, 0.8092], ["O", 0.8561, 0.6856, 0.7928], ["O", 0.1003, 0.224, 0.7239], ["O", 0.3319, 0.666, 0.6657], ["O", 0.1751, 0.8323, 0.6676], ["O", 0.3245, 0.6667, 0.9618], ["O", 0.3223, 0.6807, 0.844], ["Hf", 0.5384, 0.3154, 0.7509], ["O", 0.0944, 0.4839, 0.9164], ["O", 0.5201, 0.5043, 0.666], ["O", 0.0225, 0.6312, 0.8349], ["O", 0.1136, 0.4823, 0.7239], ["O", 0.8376, 0.1533, 0.6678], ["Mg", 0.1366, 0.0181, 0.8698], ["Hf", 0.4779, 0.7777, 0.7488], ["Hf", 0.485, 0.6676, 0.8693], ["O", 0.455, 0.2355, 0.8466], ["O", 0.1984, 0.9916, 0.7225], ["O", 0.493, 0.5041, 0.962], ["Hf", 0.9221, 0.6606, 0.8751], ["O", 0.0021, 0.5113, 0.7794], ["Mg", 0.4922, 0.6563, 0.6825], ["O", 0.5282, 0.4393, 0.788], ["O", 0.3182, 0.5991, 0.7764], ["O", 0.2002, 0.2957, 0.7834], ["Hf", 0.2525, 0.4226, 0.7425], ["Mg", 0.6604, 0.9344, 0.8131], ["O", 0.9877, 0.0002, 0.904], ["Hf", 0.7088, 0.0758, 0.8753], ["Mg", 0.063, 0.2968, 0.8682], ["Mg", 0.3506, 0.999, 0.6904], ["O", 0.4212, 0.9593, 0.907], ["O", 0.724, 0.3105, 0.7793], ["Hf", 0.1883, 0.6112, 0.8066], ["Hf", 0.9183, 0.4783, 0.7373], ["O", 0.8488, 0.6778, 0.6671], ["O", 0.3577, 0.6976, 0.9021], ["Hf", 0.0103, 0.8343, 0.6978], ["Mg", 0.8235, 0.8853, 0.872], ["O", 0.9005, 0.2224, 0.8964], ["Hf", 0.6997, 0.1219, 0.7553], ["Mg", 0.1302, 0.6754, 0.9375], ["O", 0.7464, 0.5091, 0.8428], ["Mg", 0.1694, 0.1199, 0.7525], ["Mg", 0.6765, 0.1773, 0.6869], ["Hf", 0.6483, 0.5285, 0.9308], ["O", 0.8258, 0.0825, 0.7833], ["O", 0.0335, 0.9893, 0.7871], ["Mg", 0.1813, 0.658, 0.6935], ["O", 0.3675, 0.1439, 0.7849], ["O", 0.9962, 0.0051, 0.964], ["O", 0.0365, 0.3895, 0.8281], ["O", 0.6523, 0.3418, 0.9595], ["O", 0.5225, 0.9659, 0.8473], ["O", 0.2397, 0.939, 0.8432], ["Hf", 0.31, 0.8357, 0.8726], ["O", 0.7423, 0.2546, 0.8452], ["O", 0.8832, 0.8773, 0.7222], ["O", 0.3459, 0.8211, 0.7256], ["O", 0.8079, 0.6683, 0.9615], ["O", 0.1131, 0.7506, 0.8955], ["O", 0.9614, 0.8426, 0.8509], ["O", 0.0091, 0.999, 0.6678], ["O", 0.7144, 0.4638, 0.7285], ["O", 0.8399, 0.0521, 0.8454], ["O", 0.6647, 0.8244, 0.6661], ["O", 0.5262, 0.136, 0.7314], ["Mg", 0.8394, 0.8599, 0.9369], ["O", 0.6754, 0.3353, 0.6659], ["Hf", 0.2851, 0.505, 0.9293], ["Mg", 0.8131, 0.9711, 0.6918], ["O", 0.8386, 0.1965, 0.9617], ["O", 0.2112, 0.8052, 0.7897], ["O", 0.0168, 0.6725, 0.7193], ["O", 0.6633, 0.84, 0.9605], ["O", 0.7808, 0.7049, 0.9012], ["Mg", 0.8366, 0.9126, 0.7621], ["Hf", 0.0537, 0.8336, 0.809], ["Hf", 0.1436, 0.1423, 0.9325], ["O", 0.5206, 0.3376, 0.907], ["O", 0.6497, 0.8814, 0.8951], ["O", 0.5001, 0.0134, 0.9624], ["O", 0.8281, 0.2673, 0.722], ["O", 0.1748, 0.33, 0.962], ["O", 0.6589, 0.7607, 0.8416], ["Hf", 0.6627, 0.628, 0.8082], ["O", 0.1703, 0.3267, 0.666], ["O", 0.3363, 0.1532, 0.6665], ["Mg", 0.0123, 0.3203, 0.6911], ["O", 0.5201, 0.9646, 0.7816], ["Mg", 0.684, 0.5013, 0.6854], ["Mg", 0.2051, 0.1912, 0.6894], ["Mg", 0.5113, 0.857, 0.9342], ["O", 0.0119, 0.4918, 0.6679], ["O", 0.6432, 0.7731, 0.7817], ["O", 0.1684, 0.838, 0.9623], ["O", 0.3211, 0.1637, 0.9623]]}, "structure_after_r2scan": {"lattice_angstrom": [[9.228, 5.328, 0.0], [-9.228, 5.328, 0.0], [0.0, 0.0, 43.623]], "sites_fractional": [["Si", 0.0023, 0.4965, 0.6302], ["Si", 0.1711, 0.8317, 0.6286], ["Si", 0.0051, 0.9998, 0.6288], ["Si", 0.1712, 0.3326, 0.6286], ["Si", 0.3333, 0.6653, 0.6282], ["Si", 0.3374, 0.1633, 0.6289], ["Si", 0.5045, 0.4973, 0.628], ["Si", 0.6678, 0.8301, 0.6283], ["Si", 0.5042, 0.9993, 0.6289], ["Si", 0.6703, 0.3321, 0.628], ["Si", 0.8387, 0.6685, 0.6285], ["Si", 0.8371, 0.1629, 0.6288], ["C", 0.1666, 0.6642, 0.6143], ["C", 0.3366, 0.9974, 0.6141], ["C", 0.1706, 0.1655, 0.6143], ["C", 0.3372, 0.4995, 0.6142], ["C", 0.502, 0.8322, 0.6141], ["C", 0.5024, 0.3304, 0.614], ["C", 0.6707, 0.6656, 0.6137], ["C", 0.8366, 0.9973, 0.6146], ["C", 0.6713, 0.1655, 0.6143], ["C", 0.8371, 0.5003, 0.6147], ["C", 0.0049, 0.8339, 0.6145], ["C", 0.0023, 0.3309, 0.6146], ["Si", 0.1663, 0.6661, 0.5709], ["Si", 0.3338, 0.9993, 0.5708], ["Si", 0.1672, 0.1663, 0.5709], ["Si", 0.334, 0.4998, 0.5708], ["Si", 0.5002, 0.8332, 0.5708], ["Si", 0.5001, 0.3327, 0.5707], ["Si", 0.6673, 0.6664, 0.5706], ["Si", 0.8339, 0.9996, 0.5708], ["Si", 0.6676, 0.1664, 0.5708], ["Si", 0.8342, 0.5002, 0.571], ["Si", 0.0009, 0.8335, 0.5708], ["Si", 0.0001, 0.3329, 0.571], ["C", 0.1667, 0.5, 0.5562], ["C", 0.3333, 0.8333, 0.5562], ["C", 0.1667, 1.0, 0.5562], ["C", 0.3333, 0.3333, 0.5562], ["C", 0.5, 0.6667, 0.5562], ["C", 0.5, 0.1667, 0.5562], ["C", 0.6667, 0.5, 0.5562], ["C", 0.8333, 0.8333, 0.5562], ["C", 0.6667, 1.0, 0.5562], ["C", 0.8333, 0.3333, 0.5562], ["C", 0.0, 0.6667, 0.5562], ["C", 0.0, 0.1667, 0.5562], ["Si", 0.1667, 0.5, 0.5128], ["Si", 0.3333, 0.8333, 0.5128], ["Si", 0.1667, 1.0, 0.5128], ["Si", 0.3333, 0.3333, 0.5128], ["Si", 0.5, 0.6667, 0.5128], ["Si", 0.5, 0.1667, 0.5128], ["Si", 0.6667, 0.5, 0.5128], ["Si", 0.8333, 0.8333, 0.5128], ["Si", 0.6667, 1.0, 0.5128], ["Si", 0.8333, 0.3333, 0.5128], ["Si", 0.0, 0.6667, 0.5128], ["Si", 0.0, 0.1667, 0.5128], ["C", 0.1667, 0.6667, 0.4983], ["C", 0.3333, 0.0, 0.4983], ["C", 0.1667, 0.1667, 0.4983], ["C", 0.3333, 0.5, 0.4983], ["C", 0.5, 0.8333, 0.4983], ["C", 0.5, 0.3333, 0.4983], ["C", 0.6667, 0.6667, 0.4983], ["C", 0.8333, 0.0, 0.4983], ["C", 0.6667, 0.1667, 0.4983], ["C", 0.8333, 0.5, 0.4983], ["C", 0.0, 0.8333, 0.4983], ["C", 0.0, 0.3333, 0.4983], ["Si", 0.1667, 0.6667, 0.455], ["Si", 0.3333, 0.0, 0.455], ["Si", 0.1667, 0.1667, 0.455], ["Si", 0.3333, 0.5, 0.455], ["Si", 0.5, 0.8333, 0.455], ["Si", 0.5, 0.3333, 0.455], ["Si", 0.6667, 0.6667, 0.455], ["Si", 0.8333, 0.0, 0.455], ["Si", 0.6667, 0.1667, 0.455], ["Si", 0.8333, 0.5, 0.455], ["Si", 0.0, 0.8333, 0.455], ["Si", 0.0, 0.3333, 0.455], ["C", 1.0, 0.5, 0.4407], ["C", 0.1667, 0.8333, 0.4407], ["C", 0.0, 0.0, 0.4407], ["C", 0.1667, 0.3333, 0.4407], ["C", 0.3333, 0.6667, 0.4407], ["C", 0.3333, 0.1667, 0.4407], ["C", 0.5, 0.5, 0.4407], ["C", 0.6667, 0.8333, 0.4407], ["C", 0.5, 1.0, 0.4407], ["C", 0.6667, 0.3333, 0.4407], ["C", 0.8333, 0.6667, 0.4407], ["C", 0.8333, 0.1667, 0.4407], ["Si", 1.0, 0.5, 0.3973], ["Si", 0.1667, 0.8333, 0.3973], ["Si", 0.0, 0.0, 0.3973], ["Si", 0.1667, 0.3333, 0.3973], ["Si", 0.3333, 0.6667, 0.3973], ["Si", 0.3333, 0.1667, 0.3973], ["Si", 0.5, 0.5, 0.3973], ["Si", 0.6667, 0.8333, 0.3973], ["Si", 0.5, 1.0, 0.3973], ["Si", 0.6667, 0.3333, 0.3973], ["Si", 0.8333, 0.6667, 0.3973], ["Si", 0.8333, 0.1667, 0.3973], ["C", 0.1667, 0.6667, 0.3829], ["C", 0.3333, 0.0, 0.3829], ["C", 0.1667, 0.1667, 0.3829], ["C", 0.3333, 0.5, 0.3829], ["C", 0.5, 0.8333, 0.3829], ["C", 0.5, 0.3333, 0.3829], ["C", 0.6667, 0.6667, 0.3829], ["C", 0.8333, 0.0, 0.3829], ["C", 0.6667, 0.1667, 0.3829], ["C", 0.8333, 0.5, 0.3829], ["C", 0.0, 0.8333, 0.3829], ["C", 0.0, 0.3333, 0.3829], ["H", 0.1667, 0.6667, 0.3583], ["H", 0.3333, 0.0, 0.3583], ["H", 0.1667, 0.1667, 0.3583], ["H", 0.3333, 0.5, 0.3583], ["H", 0.5, 0.8333, 0.3583], ["H", 0.5, 0.3333, 0.3583], ["H", 0.6667, 0.6667, 0.3583], ["H", 0.8333, 0.0, 0.3583], ["H", 0.6667, 0.1667, 0.3583], ["H", 0.8333, 0.5, 0.3583], ["H", 0.0, 0.8333, 0.3583], ["H", 0.0, 0.3333, 0.3583], ["Si", 0.9942, 0.5017, 0.0004], ["Si", 0.1641, 0.8349, 0.9985], ["Si", 0.9958, 0.9999, 0.0013], ["Si", 0.1645, 0.3326, 0.0001], ["Si", 0.3281, 0.6672, 0.0], ["Si", 0.3289, 0.1657, 0.0005], ["Si", 0.496, 0.5015, 1.0], ["Si", 0.6631, 0.8349, 0.9982], ["Si", 0.4979, 0.0029, 0.0001], ["Si", 0.6622, 0.3354, 0.9983], ["Si", 0.8274, 0.6674, 0.9995], ["Si", 0.8318, 0.1712, 0.9989], ["C", 0.1629, 0.6674, 0.0141], ["C", 0.3309, 0.001, 0.0143], ["C", 0.1638, 0.1667, 0.0146], ["C", 0.33, 0.5009, 0.0139], ["C", 0.4968, 0.8343, 0.0133], ["C", 0.4963, 0.3341, 0.0136], ["C", 0.6625, 0.6684, 0.014], ["C", 0.8292, 0.0021, 0.0136], ["C", 0.665, 0.1701, 0.0135], ["C", 0.8273, 0.5006, 0.0139], ["C", 0.9961, 0.8327, 0.0139], ["C", 0.9991, 0.3355, 0.0138], ["Si", 0.1661, 0.6668, 0.0575], ["Si", 0.3328, 0.9999, 0.0575], ["Si", 0.1663, 0.1666, 0.0579], ["Si", 0.3327, 0.5001, 0.0576], ["Si", 0.4996, 0.8334, 0.0572], ["Si", 0.4998, 0.3333, 0.0574], ["Si", 0.666, 0.6672, 0.0574], ["Si", 0.8321, 0.0002, 0.0573], ["Si", 0.6665, 0.1677, 0.0572], ["Si", 0.8318, 0.4999, 0.0574], ["Si", 0.9992, 0.8326, 0.0574], ["Si", 0.0, 0.3336, 0.0574], ["C", 0.1667, 0.5, 0.072], ["C", 0.3333, 0.8333, 0.072], ["C", 0.1667, 1.0, 0.072], ["C", 0.3333, 0.3333, 0.072], ["C", 0.5, 0.6667, 0.072], ["C", 0.5, 0.1667, 0.072], ["C", 0.6667, 0.5, 0.072], ["C", 0.8333, 0.8333, 0.072], ["C", 0.6667, 1.0, 0.072], ["C", 0.8333, 0.3333, 0.072], ["C", 0.0, 0.6667, 0.072], ["C", 0.0, 0.1667, 0.072], ["Si", 0.1667, 0.5, 0.1154], ["Si", 0.3333, 0.8333, 0.1154], ["Si", 0.1667, 1.0, 0.1154], ["Si", 0.3333, 0.3333, 0.1154], ["Si", 0.5, 0.6667, 0.1154], ["Si", 0.5, 0.1667, 0.1154], ["Si", 0.6667, 0.5, 0.1154], ["Si", 0.8333, 0.8333, 0.1154], ["Si", 0.6667, 1.0, 0.1154], ["Si", 0.8333, 0.3333, 0.1154], ["Si", 0.0, 0.6667, 0.1154], ["Si", 0.0, 0.1667, 0.1154], ["C", 0.1667, 0.6667, 0.1299], ["C", 0.3333, 0.0, 0.1299], ["C", 0.1667, 0.1667, 0.1299], ["C", 0.3333, 0.5, 0.1299], ["C", 0.5, 0.8333, 0.1299], ["C", 0.5, 0.3333, 0.1299], ["C", 0.6667, 0.6667, 0.1299], ["C", 0.8333, 0.0, 0.1299], ["C", 0.6667, 0.1667, 0.1299], ["C", 0.8333, 0.5, 0.1299], ["C", 0.0, 0.8333, 0.1299], ["C", 0.0, 0.3333, 0.1299], ["Si", 0.1667, 0.6667, 0.1732], ["Si", 0.3333, 0.0, 0.1732], ["Si", 0.1667, 0.1667, 0.1732], ["Si", 0.3333, 0.5, 0.1732], ["Si", 0.5, 0.8333, 0.1732], ["Si", 0.5, 0.3333, 0.1732], ["Si", 0.6667, 0.6667, 0.1732], ["Si", 0.8333, 0.0, 0.1732], ["Si", 0.6667, 0.1667, 0.1732], ["Si", 0.8333, 0.5, 0.1732], ["Si", 0.0, 0.8333, 0.1732], ["Si", 0.0, 0.3333, 0.1732], ["C", 1.0, 0.5, 0.1875], ["C", 0.1667, 0.8333, 0.1875], ["C", 0.0, 0.0, 0.1875], ["C", 0.1667, 0.3333, 0.1875], ["C", 0.3333, 0.6667, 0.1875], ["C", 0.3333, 0.1667, 0.1875], ["C", 0.5, 0.5, 0.1875], ["C", 0.6667, 0.8333, 0.1875], ["C", 0.5, 1.0, 0.1875], ["C", 0.6667, 0.3333, 0.1875], ["C", 0.8333, 0.6667, 0.1875], ["C", 0.8333, 0.1667, 0.1875], ["Si", 1.0, 0.5, 0.2309], ["Si", 0.1667, 0.8333, 0.2309], ["Si", 0.0, 0.0, 0.2309], ["Si", 0.1667, 0.3333, 0.2309], ["Si", 0.3333, 0.6667, 0.2309], ["Si", 0.3333, 0.1667, 0.2309], ["Si", 0.5, 0.5, 0.2309], ["Si", 0.6667, 0.8333, 0.2309], ["Si", 0.5, 1.0, 0.2309], ["Si", 0.6667, 0.3333, 0.2309], ["Si", 0.8333, 0.6667, 0.2309], ["Si", 0.8333, 0.1667, 0.2309], ["C", 0.1667, 0.6667, 0.2453], ["C", 0.3333, 0.0, 0.2453], ["C", 0.1667, 0.1667, 0.2453], ["C", 0.3333, 0.5, 0.2453], ["C", 0.5, 0.8333, 0.2453], ["C", 0.5, 0.3333, 0.2453], ["C", 0.6667, 0.6667, 0.2453], ["C", 0.8333, 0.0, 0.2453], ["C", 0.6667, 0.1667, 0.2453], ["C", 0.8333, 0.5, 0.2453], ["C", 0.0, 0.8333, 0.2453], ["C", 0.0, 0.3333, 0.2453], ["H", 0.1667, 0.6667, 0.2699], ["H", 0.3333, 0.0, 0.2699], ["H", 0.1667, 0.1667, 0.2699], ["H", 0.3333, 0.5, 0.2699], ["H", 0.5, 0.8333, 0.2699], ["H", 0.5, 0.3333, 0.2699], ["H", 0.6667, 0.6667, 0.2699], ["H", 0.8333, 0.0, 0.2699], ["H", 0.6667, 0.1667, 0.2699], ["H", 0.8333, 0.5, 0.2699], ["H", 0.0, 0.8333, 0.2699], ["H", 0.0, 0.3333, 0.2699], ["Mg", 0.3214, 0.9488, 0.7542], ["O", 0.5104, 0.0119, 0.6664], ["O", 0.4351, 0.5999, 0.7248], ["Hf", 0.6402, 0.3242, 0.871], ["O", 0.208, 0.3136, 0.9029], ["Mg", 0.4301, 0.0392, 0.8177], ["O", 0.3676, 0.3105, 0.7314], ["O", 0.6555, 0.192, 0.9056], ["Hf", 0.4579, 0.1293, 0.9308], ["O", 0.1737, 0.1953, 0.845], ["O", 0.4369, 0.4763, 0.843], ["O", 0.4828, 0.5433, 0.9051], ["Hf", 0.8793, 0.3397, 0.9294], ["O", 0.814, 0.4727, 0.9032], ["Hf", 0.8592, 0.4126, 0.8158], ["O", 0.9812, 0.5037, 0.9631], ["Hf", 0.345, 0.2887, 0.8133], ["O", 0.2773, 0.1028, 0.9044], ["Mg", 0.3601, 0.3098, 0.8793], ["O", 0.6646, 0.9423, 0.7302], ["Mg", 0.0013, 0.1538, 0.8095], ["O", 0.8499, 0.674, 0.7934], ["O", 0.0962, 0.2205, 0.724], ["O", 0.3307, 0.6653, 0.6655], ["O", 0.1732, 0.8316, 0.6673], ["O", 0.3238, 0.6633, 0.9615], ["O", 0.3221, 0.6754, 0.8437], ["Hf", 0.5346, 0.3098, 0.7505], ["O", 0.0976, 0.4797, 0.9168], ["O", 0.5183, 0.5038, 0.6656], ["O", 0.0177, 0.6218, 0.8348], ["O", 0.1121, 0.4796, 0.7236], ["O", 0.8359, 0.1532, 0.6675], ["Mg", 0.1368, 0.0102, 0.8699], ["Hf", 0.4724, 0.7726, 0.7493], ["Hf", 0.4862, 0.6621, 0.8693], ["O", 0.4571, 0.2294, 0.8461], ["O", 0.1953, 0.9887, 0.7222], ["O", 0.492, 0.5015, 0.9618], ["Hf", 0.9211, 0.6533, 0.8753], ["O", 0.9964, 0.5011, 0.7792], ["Mg", 0.4904, 0.6554, 0.6825], ["O", 0.5235, 0.4332, 0.7873], ["O", 0.313, 0.5933, 0.7764], ["O", 0.1983, 0.2886, 0.7833], ["Hf", 0.2501, 0.4182, 0.7426], ["Mg", 0.6593, 0.9291, 0.8137], ["O", 0.9892, 0.9961, 0.9037], ["Hf", 0.7116, 0.0707, 0.8758], ["Mg", 0.0628, 0.2872, 0.8681], ["Mg", 0.3501, 0.9976, 0.6906], ["O", 0.4196, 0.9527, 0.907], ["O", 0.7143, 0.3018, 0.78], ["Hf", 0.1829, 0.603, 0.8071], ["Hf", 0.9174, 0.4758, 0.737], ["O", 0.847, 0.6767, 0.6668], ["O", 0.3593, 0.6915, 0.9018], ["Hf", 0.0077, 0.8325, 0.6974], ["Mg", 0.8244, 0.8791, 0.8722], ["O", 0.9026, 0.2205, 0.8964], ["Hf", 0.695, 0.1169, 0.7556], ["Mg", 0.1335, 0.6716, 0.9377], ["O", 0.7436, 0.5016, 0.8434], ["Mg", 0.1629, 0.1133, 0.7527], ["Mg", 0.6739, 0.1764, 0.6869], ["Hf", 0.6482, 0.5227, 0.9315], ["O", 0.8216, 0.0783, 0.7837], ["O", 0.0267, 0.9799, 0.7868], ["Mg", 0.1795, 0.6566, 0.6931], ["O", 0.3634, 0.1367, 0.7847], ["O", 0.9958, 0.0023, 0.9637], ["O", 0.034, 0.3809, 0.8274], ["O", 0.6535, 0.3398, 0.9594], ["O", 0.5244, 0.9608, 0.8475], ["O", 0.2393, 0.9306, 0.8428], ["Hf", 0.3104, 0.8294, 0.8726], ["O", 0.7413, 0.2464, 0.8453], ["O", 0.8806, 0.8752, 0.7219], ["O", 0.343, 0.8171, 0.7254], ["O", 0.8081, 0.6652, 0.9615], ["O", 0.113, 0.7432, 0.895], ["O", 0.9615, 0.8359, 0.851], ["O", 0.007, 0.9971, 0.6675], ["O", 0.7106, 0.4571, 0.7281], ["O", 0.8426, 0.0477, 0.8456], ["O", 0.6631, 0.8236, 0.6658], ["O", 0.5225, 0.1307, 0.7307], ["Mg", 0.8391, 0.8554, 0.9371], ["O", 0.6745, 0.3346, 0.6656], ["Hf", 0.2882, 0.5003, 0.9295], ["Mg", 0.8115, 0.97, 0.6915], ["O", 0.8388, 0.1917, 0.9616], ["O", 0.201, 0.7936, 0.7889], ["O", 0.0128, 0.6686, 0.7187], ["O", 0.6633, 0.8368, 0.9604], ["O", 0.7812, 0.6986, 0.9013], ["Mg", 0.829, 0.9086, 0.7616], ["Hf", 0.0476, 0.8251, 0.809], ["Hf", 0.1444, 0.1379, 0.9325], ["O", 0.521, 0.3321, 0.907], ["O", 0.65, 0.8754, 0.8951], ["O", 0.5008, 0.0093, 0.9623], ["O", 0.8247, 0.2634, 0.7223], ["O", 0.1755, 0.326, 0.9618], ["O", 0.6604, 0.7563, 0.8417], ["Hf", 0.6565, 0.62, 0.8084], ["O", 0.1695, 0.3252, 0.6659], ["O", 0.3339, 0.151, 0.6662], ["Mg", 0.011, 0.3194, 0.6906], ["O", 0.5145, 0.9583, 0.7816], ["Mg", 0.6817, 0.4997, 0.6852], ["Mg", 0.2049, 0.1901, 0.6897], ["Mg", 0.5106, 0.8519, 0.9346], ["O", 0.0107, 0.4906, 0.6676], ["O", 0.6386, 0.766, 0.782], ["O", 0.167, 0.8346, 0.9618], ["O", 0.322, 0.1603, 0.9621]]}, "definitions": "The barrier for holes is the channel's valence edge less the insulator's, and that for electrons is the insulator's conduction edge less the channel's. By our own rule, the glass's valence edge passes over one filled level for every 20 anions, which in oxides usually puts it 0.2 to 0.7 eV under the highest, and with nitrogen can put it further. Its conduction edge passes over up to as many empty levels that are spread over fewer than ten atoms.", "run_times": ["r²SCAN and HSE06 on the channel's crystal (8 atoms): 8 s on 16 vCPUs (Intel Xeon).", "melt, quench and vibrations of the glass with PET-MAD, 6 runs (110 atoms): 1,648 to 2,528 s each on 4 vCPUs (AMD EPYC).", "r²SCAN relaxation of the glass in the DFT code, 6 runs (110 atoms): 123 to 495 s each on 16 vCPUs (AMD EPYC, Intel Xeon).", "levels of the glass in the DFT code, once with HSE06 and twice with dielectric-dependent PBE0, 6 runs (110 atoms): 381 to 506 s each on 16 vCPUs (AMD EPYC).", "melt and quench of the insulator on the channel with PET-MAD, 10 runs (285 atoms): 693 to 1,690 s each on 16 vCPUs (AMD EPYC, Intel Xeon).", "r²SCAN relaxation of the stack in the DFT code, 10 runs (381 atoms): 191 to 573 s each on 16 vCPUs (AMD EPYC, Intel Xeon)."]}